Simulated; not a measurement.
{"formula": "La3Mg2Ag", "space_group": "P4/mmm", "property": "magnetic ordering temperature, exchange couplings and magnons", "method": {"name": "r²SCAN linear response, with a classical Monte Carlo", "program": "The DFT code and UppASD 6.0.2"}, "notes": ["The spins are turned slightly, with all the electrons free to relax, and the energy is mapped on E = −Σ J e·e over pairs of unit vectors, so a positive J favours parallel spins.", "The Curie–Weiss temperature is much rougher than an ordering temperature, and can have the wrong sign where couplings compete.", "A coupling's neighbours are the number of such pairs that an atom of its first site has, on average.", "An element's sites are numbered as they come in the structure."], "caution": "Some of these results are doubtful; see the notes after them.", "values": {"curie_temperature_K": 23, "mean_field_temperature_K": 32, "curie_weiss_temperature_K": 5.4, "model_keeps_the_order": true, "magnon_bandwidth_meV": 167, "mean_spins_with_what_they_induce_μB": {"La1": 0.12, "La2": 0.19}, "chief_couplings": [{"pair": "La2–La2", "distance_Å": 3.64, "neighbours": 1, "spins": "parallel", "J_meV": -0.43}, {"pair": "La2–La2", "distance_Å": 3.93, "neighbours": 4, "spins": "parallel", "J_meV": 0.96}, {"pair": "La1–La1", "distance_Å": 3.93, "neighbours": 4, "spins": "parallel", "J_meV": 0.24}, {"pair": "La1–La1", "distance_Å": 5.56, "neighbours": 4, "spins": "parallel", "J_meV": -0.53}, {"pair": "La1–La2", "distance_Å": 4.03, "neighbours": 2, "spins": "opposed", "J_meV": 0.43}, {"pair": "La1–La2", "distance_Å": 5.63, "neighbours": 8, "spins": "opposed", "J_meV": -0.61}, {"pair": "La1–La2", "distance_Å": 6.87, "neighbours": 8, "spins": "opposed", "J_meV": -0.35}]}, "structure": {"cell": {"a": 3.93, "c": 11.709}, "sites": [["La", "1a", 0, 0, 0], ["La", "2g", 0, 0, 0.3444], ["Mg", "2h", 0.5, 0.5, 0.1682], ["Ag", "1d", 0.5, 0.5, 0.5]], "relaxed_in": "r²SCAN", "starting_structure": "a calculated one from the Alexandria database"}, "ground_state": {"method": "r²SCAN", "program": "dft", "energy_above_hull_meV_per_atom": 11, "magnetic_order": "ferromagnetic", "kind_of_order_is_decided_in_this_method": false}, "notes_on_the_results": {"notes": ["No d or f shell in it has a moment of over 0.25 μB, so the model takes the atoms with the largest moments for its spins. Such moments needn't act as rigid spins, so its temperatures may be far off.", "In this calculation it is a metal.", "All of one atom's couplings add up to: La1 +4.97, La2 +9.17 meV. In such a sum each counts as positive where it favours this order. The model fades them out between 12 and 24 Å, and each sum is of the faded ones, though the chief couplings are given whole. Couplings that aren't listed change these sums markedly. In the model, parallel spins lie 4.1 meV per spin above this order, with the structure held.", "In the model this order is stable against every small turn, so no spiral, canting or other order lies lower.", "Moments this small change their size as they turn, which the model leaves out, so the temperatures may be wrong by a factor of two or more. Couplings that oppose this order cancel 36% of those that favour it. The Monte Carlo's figure is sensitive to errors in that share. In a ferrimagnet the Curie–Weiss temperature describes only the susceptibility far above the transition, and says little about the transition itself.", "The magnons are from linear spin-wave theory without anisotropy, and the stiffness D of ħω = Dq² is 848 meV Å², the geometric mean of three principal values that run from 350 to 1300. That is an exchange stiffness A of 0.47 pJ/m. But the long waves depend too much on distant couplings for that to be given as a value. The higher magnons would be broadened by the electrons' spin flips. The model holds these small moments at a fixed size, so its magnons may be far off.", "The response is on a k-mesh of 486 points, with a smearing of 0.1 eV.", "A metal's distant couplings converge slowly. In our test on 142 metals of up to 16 atoms, by the force theorem, a k-mesh 1.5 times as fine, with the couplings faded out by 36 Å, changed the mean-field temperature by a median 1%. It changed those stiffnesses and magnon speeds that we would give as values by a median 3%, and one in ten by over 14%, and it reversed the order's stability against small turns in 9 of the metals.", "The remaining notes are on the crystal's structure and ground state.", "The magnetic order is undecided, since the lowest states are too close to rank with confidence. DFT often gives a metal weak moments that the real one lacks, so this one's may not be real."]}, "run_times": {"this_property": ["r²SCAN single point (6 atoms, 100 k-points, spin-polarised, light settings): 11 s on 4 vCPUs (AMD EPYC).", "r²SCAN single point with exchange couplings (6 atoms, 486 k-points, spin-polarised): 15 min on 8 vCPUs (Intel Xeon).", "UppASD, classical Heisenberg Monte Carlo temperature scan with the model's ground state and spin waves (3 spins and 1,422 couplings per cell, supercells of some thousands of spins): 7.1 min on 2 vCPUs (AMD EPYC).", "Together these used 2.3 vCPU-hours."]}}